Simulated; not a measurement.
{"formula": "Ba4Hf3O10", "space_group": "I4/mmm", "property": "effective masses", "method": {"name": "r²SCAN without spin–orbit coupling or phonons, as the bare bands' conductivity masses, averaged over each edge's carriers at 300 K", "program": "The DFT code and BoltzTraP2 26.3.1"}, "notes": ["A carrier's mass is the harmonic mean over directions.", "The distance to the next band is the least at one k-point, among the states within 0.1 eV of the edge.", "Coordinates of k are in the reciprocal axes of the conventional cell.", "The remaining notes are on the crystal's structure and ground state.", "The gap in r²SCAN is typically 20 to 30% too narrow, by our tests."], "caution": "Some of these results are doubtful; see the notes after them.", "structure": {"cell": {"a": 4.175, "c": 30.162}, "sites": [["Ba", "4e", 0, 0, 0.2963], ["Ba", "4e", 0, 0, 0.4313], ["Hf", "2a", 0, 0, 0], ["Hf", "4e", 0, 0, 0.1394], ["O", "4c", 0, 0.5, 0], ["O", "4e", 0, 0, 0.0693], ["O", "4e", 0, 0, 0.2082], ["O", "8g", 0, 0.5, 0.1386]], "relaxed_in": "r²SCAN", "starting_structure": "a calculated one from the Alexandria database"}, "values": {"electron_mass_mₑ": 0.74, "electron_masses_by_direction_mₑ": {"in the ab plane": 0.54, "along c": 2.6}, "electron_density_of_states_mass_mₑ": 1.4, "effective_density_of_conduction_states_at_300_K_per_cm3": 4e+19, "conduction_bottom_at": "Γ", "distance_to_the_next_conduction_band_eV": 0.0, "hole_mass_mₑ": 3.8, "hole_masses_by_direction_mₑ": {"in the ab plane": 3.8, "along c": 3.7}, "hole_density_of_states_mass_mₑ": 7.7, "effective_density_of_valence_states_at_300_K_per_cm3": 5.4e+20, "valence_top_at": "zone-boundary point k = (0.5, 0.5, 0)", "distance_to_the_next_valence_band_eV": 0.0}, "ground_state": {"method": "r²SCAN", "program": "dft", "energy_above_hull_meV_per_atom": 0, "magnetic_order": "none"}, "notes_on_the_results": {"on_the_method": {"known_error": "We have no test on bands as narrow as its holes', whose masses depend strongly on the functional, and whose real carriers often hop as small polarons, while in our tests the electrons' masses of 12 semiconductors were 8% off HSE06's."}}, "run_times": {"this_property": ["r²SCAN single point with band energies (17 atoms, 49 k-points, bands at 30 k-points): 12 s on 4 vCPUs (AMD EPYC).", "r²SCAN single point with band energies, 5 runs (17 atoms, 49 k-points): from 12 s (bands at 167 k-points) to 22 s (bands at 183 k-points) on 16 vCPUs, summing to 91 s.", "BoltzTraP2, band interpolation and Boltzmann transport (17 atoms, 15 bands, 584 irreducible k-points): 18 s on 4 vCPUs (AMD EPYC).", "Together these used 26 vCPU-minutes."]}}